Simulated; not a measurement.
{"formula": "CsAlTiO4", "space_group": "Imm2", "property": "electric field gradients and quadrupole couplings", "method": {"name": "r²SCAN", "program": "dft", "known_error": "In our tests on 74 crystals, 83 quadrupole couplings of various elements lay typically 10% from the measured ones, and within 25% four times in five, though small ones can be far off."}, "notes": ["The gradients are for atoms at rest. Vzz is the tensor's principal value of largest size. A coupling is the size of eQVzz/h, for the isotope's tabulated quadrupole moment Q (Stone, IAEA, INDC(NDS)-0833, 2021). A site's number counts its element's sites in the structure's order.", "The remaining notes are on the crystal's structure and ground state.", "In a wide-gap oxide of Ti, V, Nb, Ta, Mo or W, the gap in r²SCAN is typically 0 to 15% below the measured edge of absorption, by our tests."], "caution": "Some of these results are doubtful; see the notes after them.", "structure": {"cell": {"a": 5.753, "b": 8.971, "c": 9.985}, "sites": [["Cs", "2a", 0, 0, 0], ["Cs", "2b", 0, 0.5, 0.0989], ["Al", "4d", 0, 0.187, 0.3726], ["Ti", "4d", 0, 0.2961, 0.7126], ["O", "2a", 0, 0, 0.3426], ["O", "2b", 0, 0.5, 0.704], ["O", "4d", 0, 0.2258, 0.5451], ["O", "8e", 0.2468, 0.2728, 0.3]], "relaxed_in": "r²SCAN", "starting_structure": "a calculated one from the Materials Project"}, "values": {"sites": {"Cs1": {"Vzz_1e21_V_per_m2": -4.55, "asymmetry": 0.98, "isotope": "133Cs", "quadrupole_coupling_size_MHz": 0.378, "highest_NQR_line_MHz": 0.073}, "Cs2": {"Vzz_1e21_V_per_m2": 2.27, "asymmetry": 0.94, "isotope": "133Cs", "quadrupole_coupling_size_MHz": 0.188, "highest_NQR_line_MHz": 0.037}, "Al": {"Vzz_1e21_V_per_m2": -1.58, "asymmetry": 0.14, "Vzz_axis": "towards a neighbouring O", "isotope": "27Al", "quadrupole_coupling_size_MHz": 5.61, "highest_NQR_line_MHz": 1.68}, "Ti": {"Vzz_1e21_V_per_m2": -1.36, "asymmetry": 0.88, "isotope": "49Ti", "quadrupole_coupling_size_MHz": 8.13, "highest_NQR_line_MHz": 1.6}, "O1": {"Vzz_1e21_V_per_m2": 3.52, "asymmetry": 0.18, "isotope": "17O", "quadrupole_coupling_size_MHz": 2.18, "highest_NQR_line_MHz": 0.648}, "O2": {"Vzz_1e21_V_per_m2": 1.66, "asymmetry": 0.09, "isotope": "17O", "quadrupole_coupling_size_MHz": 1.03, "highest_NQR_line_MHz": 0.307}, "O3": {"Vzz_1e21_V_per_m2": 2.1, "asymmetry": 0.16, "isotope": "17O", "quadrupole_coupling_size_MHz": 1.3, "highest_NQR_line_MHz": 0.388}, "O4": {"Vzz_1e21_V_per_m2": 1.91, "asymmetry": 0.08, "isotope": "17O", "quadrupole_coupling_size_MHz": 1.18, "highest_NQR_line_MHz": 0.353}}}, "ground_state": {"method": "r²SCAN", "program": "dft", "energy_above_hull_meV_per_atom": 13, "magnetic_order": "none"}, "notes_on_the_results": {"notes": ["Among the atoms of Al, Vzz lies along 2 different directions.", "By Löwdin's projections, Al's p orbital along the axis of Vzz holds 0.41 electrons, and the two across it 0.42 each on average. These counts move charge from anions to cations, so they compare only between sites with like neighbours, and to about 0.03 electron. In our tests an imbalance of under 0.2 electron followed the gradient poorly.", "Where the asymmetry is near 1, Vzz's sign and axis say little.", "The remaining notes are on the crystal's structure and ground state.", "The crystal lies 13 meV per atom above another structure of this formula, one built by analogy with a form of CsAlSiO₄, in space group Pna2_1."]}, "run_times": {"this_property": ["r²SCAN single point with electric field gradients (14 atoms, 192 k-points): 37 s on 4 vCPUs (Intel Xeon).", "r²SCAN single point (14 atoms, 192 k-points): 28 s on 4 vCPUs (Intel Xeon).", "Together these used 4.3 vCPU-minutes."]}}